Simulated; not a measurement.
{"formula": "Sc6Zn2CN", "space_group": "Fm-3m", "property": "magnetic moments under pressure", "method": {"name": "r²SCAN, from cells of slightly less and more volume with the shape and atoms relaxed, at 0 K", "program": "dft", "known_error": "In our tests of r²SCAN on three strongly magnetic metals, the net moment's fall with pressure was within 12% of the measured one in two of them, but three times too small in YFe₂, and in 29 crystals whose d ln m/d ln V was 1 or more, another meta-GGA found no magnetic order in half, and typically differed by a factor of two in the rest."}, "caution": "The crystal's structure or ground state is in some doubt; see the notes after the results.", "structure": {"cell": {"a": 8.882}, "sites": [["Sc", "24e", 0.2506, 0, 0], ["Zn", "8c", 0.25, 0.25, 0.25], ["C", "4a", 0, 0, 0], ["N", "4b", 0.5, 0.5, 0.5]], "relaxed_in": "r²SCAN", "starting_structure": "a calculated one from the Alexandria database"}, "values": {"log_moment_slope_with_log_volume": 0.34, "hydrostatic_bulk_modulus_GPa": 106}, "ground_state": {"method": "r²SCAN", "program": "dft", "energy_above_hull_meV_per_atom": 13, "magnetic_order": "ferromagnetic", "kind_of_order_is_decided_in_this_method": false}, "notes_on_the_results": {"notes": ["With 2% less and more volume (steps of 0.02 in ln V), and the shape and atoms relaxed, in the same magnetic order, the pressure changes by +2.20 and −2.04 GPa, which is a bulk modulus of 106 GPa.", "The integral of the spin density's size, which is 0.12 μB per atom, changes by −0.73% when squeezed and by +0.63% when stretched, so d ln m/d ln V is 0.34. The net moment changes by +0.001 and 0.000 μB per formula unit.", "The remaining notes are on the crystal's structure and ground state.", "The magnetic order is undecided, since the lowest states are too close to rank with confidence. DFT often gives a metal weak moments that the real one lacks, so this one's may not be real."]}, "run_times": {"this_property": ["r²SCAN relaxation in a fixed cell, 3 runs (10 atoms, 8×8×8 k-mesh, spin-polarised): from 12 s (3 steps) to 14 s (2 steps) on 16 vCPUs, summing to 39 s."]}}